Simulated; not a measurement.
{"formula": "CuInS2", "space_group": "I-42d", "property": "point defect", "of": {"defect": "interstitial H"}, "method": {"name": "r²SCAN supercell at one k-point, searched from several starting structures in PBEsol, corrected for its size, and set against HSE06's band edges", "program": "VASP 6.6.1, with our DFT code for the band edges and the permittivity, and pydefect 0.10.1 for the correction", "known_error": "Hydrogen's levels were 0.07 eV from measured ones on average in eight semiconductors; formation energies were 0.5 eV off for Schottky and Frenkel pairs, nearly all in halides, and a like calculation of neutral oxygen vacancies was 0.8 eV off."}, "notes": ["H₂ is taken as no richer than at 1000 K and 1 bar, and all else is at 0 K. Steam and hydrogen's other gaseous compounds are counted only as solids at 0 K, so in a crystal that hydrogen reduces easily the true formation energy is higher.", "The remaining notes are on the crystal's structure and ground state.", "r²SCAN puts Cu's and Ag's filled d levels too high, so such a compound's gap is typically 0.6 to 1.1 eV too narrow, and can close."], "caution": "Some of these results are doubtful; see the notes after them.", "structure": {"cell": {"a": 5.522, "c": 11.131}, "sites": [["Cu", "4a", 0, 0, 0], ["In", "4b", 0, 0, 0.5], ["S", "8d", 0.2217, 0.25, 0.125]], "relaxed_in": "r²SCAN", "starting_structure": "a measured one from the Crystallography Open Database"}, "values": {"host_band_gap_eV": 1.19, "stable_charges": [1, -1], "further_charges_may_be_stable": true, "transition_levels": [{"charges": "+1/-1", "above_valence_band_eV": 1.13, "below_conduction_band_eV": 0.06}], "formation_energy_with_fermi_level_at_valence_band_top_eV": {"+1": 0.84, "-1": 3.1}, "formation_energy_with_fermi_level_in_mid_gap_eV": 1.44, "growth_for_these_energies": {"favours_the_defect": "most", "chemical_potentials_from_elements_at_0_K_eV": {"H": -0.71}, "in_equilibrium_with": ["H₂ gas at 1000 K and 1 bar"]}}, "ground_state": {"method": "r²SCAN", "program": "our DFT code", "energy_above_hull_meV_per_atom": 0, "magnetic_order": "none"}, "notes_on_the_results": {"notes": ["Charges from +1 to −1 were calculated, in a supercell of 48 atoms whose images lie 10.4 Å apart. There, at one mean-value k-point, away from Γ, VASP relaxed ten defect structures with PBEsol, and then, with r²SCAN, the best at each charge that the defect held. A relaxation stops, often at its first step in the second functional, once it is predicted to gain under 4 meV more in the first or 8 meV in the second, and that gain is counted. One that runs out of steps may have up to 50 meV left. The size correction (after Kumagai and Oba) uses a static permittivity of 11.0 to 11.5 by axis, from our DFT code's perturbation theory with r²SCAN. That functional gives this crystal a direct gap of only 0.36 eV, so the permittivity is a rough one, from a coarse k-mesh that avoids the points of high symmetry.", "Aligned by the mean electrostatic potential, HSE06's valence-band top lies 0.69 eV below r²SCAN's, and its conduction-band bottom 0.13 eV above r²SCAN's, whose gap is 0.38 eV with the supercell's settings. Unless it is said below, a deep level stays put while those edges move, so its depth changes by that edge's shift.", "The level (+1/−1) takes more than one electron at once, but there the charge 0 lies 0.05 eV higher by a hydrogen-like estimate, so near that a negative U isn't shown.", "At a charge of +1, it has 1 S at 1.40 Å. At a charge of −1, it has 2 In at 1.89 Å.", "The level (+1/−1) lies so near the conduction-band bottom that the charge −1 may not be stable. Only its likeliest places were calculated, so a lower one may have been missed. Only the nearest neighbours are listed, so longer bonds may be left out."]}, "run_times": {"this_property": ["Our DFT code, r²SCAN single point (8 atoms, 75 k-points): 6 s on 4 vCPUs (AMD EPYC).", "Our DFT code, HSE06 single point (8 atoms, 5×5×5 k-mesh): 32 s on 16 vCPUs (AMD EPYC).", "Our DFT code, r²SCAN single point with band energies (8 atoms, 147 k-points, bands at 4 k-points): 9 s on 4 vCPUs (AMD EPYC).", "Our DFT code, r²SCAN DFPT permittivity and Born charges with their ground state (8 atoms, 75 k-points): 8.7 min on 4 vCPUs (AMD EPYC).", "Our DFT code, r²SCAN DFPT Γ-point phonons with their ground state (8 atoms, 75 k-points): 4.8 min on 16 vCPUs (AMD EPYC).", "pydefect, finite-size charge corrections, 10 runs: 2 s each on 4 vCPUs, summing to 20 s.", "Its runs, timed or not, include those on the perfect crystal, and any on an element, but not those behind its hull of competing phases."]}}